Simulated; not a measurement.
{"formula": "SrLa2F8", "space_group": "Cm", "property": "orbital make-up of the electronic states", "method": {"name": "r²SCAN, with Löwdin's projections of the states", "program": "our DFT code", "known_error": "In our tests on 61 crystals, our DFT code and VASP agreed within 0.05 eV on a centre and 1 point on a share nine times in ten, but another choice of orbitals often changes a share by 10 to 60% of itself, and typically moves a centre by 0.1 eV, or by 0.3 for an early metal's d and 0.7 for a metal's p."}, "notes": ["Our DFT code projects the states on free atoms' orbitals, made orthogonal by Löwdin's method, and our own script averages over energy, so counts and shares are approximate.", "A shell's centre is the mean energy of the middle 80% of its filled states, over all its element's atoms, and its marks are the means around their 10% and 90% points. Its count includes its share of the bonds, so a formally empty shell has one too.", "What a shell has below the lowest energy that is counted, as in the 2s bands of N, O and F, is left out, so its count can be short.", "Energies are from the valence-band top, and states are counted down to −12 eV. A shell may have gaps between its marks, so its centre is a mean and needn't be a level. Weight in a distant band can pull a mark far out, and the centre too.", "The shares of the highest filled and the lowest empty state are means over any states that are degenerate with them. Those within 0.3 eV can differ, since a flatter band nearby can outweigh that state.", "The rest of the states lies in shells that aren't named, such as most elements' outer s, or in no orbital, as between the atoms. Most metals' empty p shells aren't projected on, so their neighbours' counts and shares take in part of that weight.", "The empty d shell of Sr is projected on for the shares, and not for the counts.", "The d shells of Sr and La are wide enough to take in part of the neighbours' states, so their weight in the filled states can be too high.", "The f shell of La is empty in the free atom, so its count is mixed in from other states, and its weight in the filled states depends much on the projection.", "r²SCAN puts the empty f levels of La too low, so their share of the lowest empty states can be too high.", "The remaining notes are on the crystal's structure and ground state.", "The gap of a halide in r²SCAN is typically 25 to 35% too narrow, by our tests."], "values": {"filled_shells": {"La 5d": {"electrons_per_atom": 0.9, "centre_eV": -1.87, "lower_mark_eV": -2.4, "upper_mark_eV": -1.0}, "La 4f": {"electrons_per_atom": 0.2, "centre_eV": -1.1, "lower_mark_eV": -1.9, "upper_mark_eV": -0.4}, "F 2p": {"electrons_per_atom": 5.6, "centre_eV": -1.1, "lower_mark_eV": -2.1, "upper_mark_eV": -0.3}}, "shares_within_0.3_eV_of_the_valence_band_top_percent": {"F 2p": 97, "La 4f": 1, "the rest": 2}, "shares_within_0.3_eV_of_the_conduction_band_bottom_percent": {"La 4f": 97, "La 5d": 2, "F 2p": 1}, "shares_of_the_highest_filled_state_percent": {"F 2p": 95, "the rest": 4}, "shares_of_the_lowest_empty_state_percent": {"La 4f": 97, "La 5d": 2, "F 2p": 1}}, "structure": {"cell": {"a": 7.289, "b": 10.835, "c": 4.458, "beta": 105.52}, "sites": [["Sr", "2a", 0, 0, 0], ["La", "4b", 0.0111, 0.3204, 0.3853], ["F", "2a", 0.3737, 0, 0.0828], ["F", "2a", 0.6507, 0, 0.6872], ["F", "4b", -0.0016, 0.2322, 0.8763], ["F", "4b", 0.1976, 0.1337, 0.4412], ["F", "4b", 0.3141, 0.3656, 0.2851]], "relaxed_in": "r²SCAN", "starting_structure": "a calculated one from the Alexandria database"}, "ground_state": {"method": "r²SCAN", "program": "our DFT code", "energy_above_hull_meV_per_atom": 72, "magnetic_order": "none"}, "run_times": {"this_property": ["Our DFT code, r²SCAN single point with density of states, 2 runs (11 atoms, 150 k-points, 1,300-point k-mesh for the density of states): 37 to 41 s each on 16 vCPUs (AMD EPYC).", "Of these, the runs added for the analysis of the shells (methods run: r²SCAN) used 11 vCPU-minutes.", "Of these, the runs added for the analysis of the band edges (methods run: r²SCAN) used 9.9 vCPU-minutes.", "A calculation may also rest on runs that weren't added for it."]}}